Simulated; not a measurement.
{"fragment": "Ru(C2H5)Cp(CO)2", "formula": "RuC9H10O2", "covered_by": "C2H5*, 5 in the cell, or 3.1 a nm²", "abbreviations": {"Cp": "cyclopentadienyl, C5H5"}, "face": "Ru(0001)", "about": "Part of a network of reactions for the thermal atomic layer deposition of Ru on itself. The slab was cut from the crystal at rev-vdW-DF2's lattice (a = 2.711, c = 4.276 Å), and is 6.4 Å thick, with its lowest 50% of atoms held. In rev-vdW-DF2's tests of this slab with Cl, CO and an adatom, a finer k-mesh than the energies' moved an energy of adsorption by up to 0.01 eV (0.5%), a wider cell (where the site was the same) by 0.01 eV (0.6%), and more held layers by 0.07 eV (3.3%), where the percentages are of those energies' mean size.", "method": "Plane-wave PAW DFT in our DFT code. rev-vdW-DF2 made the structures and vibrations, from starts that learned potentials proposed, and r²SCAN+rVV10, optB88-vdW and RPBE are single points on those structures. optB88-vdW is close kin to rev-vdW-DF2, so their agreement shows little. RPBE has no dispersion, so it binds large fragments too weakly, to the slab and to each other. A star marks what is adsorbed. Energies are electronic, with no zero-point energy unless they say so. PET-MAD ran with D3 dispersion. The slab is Ru100, with its lowest 50 atoms held, in a cell of 1.59 nm² by 25 Å, with a dipole correction. Its k-mesh is 2×2 shifted for structures and 3×3 shifted for energies, which are extrapolated from a Gaussian smearing of 0.2 eV. Each energy had a search for lower electronic states. rev-vdW-DF2's also tested for a magnet, and the other methods have spin only where it found one. In a bond or a structure the slab's atoms are marked (s) and the layer's (l), and z is from the slab's highest atom under the layer alone. Atoms count as bonded within 1.22 times the sum of their covalent radii plus 0.1 Å, and hollows of different stacking aren't told apart. Wavenumbers are with the slab held still, so by the reduced mass the stretch of a bond to one of its atoms is too low, by up to about half where that atom is much the lighter. The layer is held still too, so the stretch of a heavy atom's bond to one of its light atoms can be several times too low. The layer's copies are spectators, and whatever the equation names is added to them. Every structure has that same count, which stay whole on the slab but are arranged anew, and its energy is taken against the layer alone, as its own search arranged it, which needn't be the lowest way. What is added can squeeze the spectators into the rest of a small cell, which can cost more than on a wide face at this coverage. Only a metal atom that is added, bare or in a complex, may bond to spectators, and not if one of its ligands is their like. Any other bond to one counts as another species, and so as another step. Whether such a layer would form, or last at a process's temperature, isn't tested here.", "the_layer_alone_in_rev-vdW-DF2": {"copies_by_their_bonds": {"C to 3 Ru; H to 1 Ru (×2)": 4, "C to 2 Ru; H to 1 Ru": 1}}, "known_errors": ["Against 9 binding energies of H, O and small molecules on Ru, Rh and Ir, derived from measurements, the mean absolute error was 0.33 eV (29% of the mean size) in rev-vdW-DF2, 0.49 (43%) in r²SCAN+rVV10, 0.33 (29%) in optB88-vdW and 0.29 (25%) in RPBE. In rev-vdW-DF2, all of them were too strong. RPBE's error is mostly that of NH₃ and two alkanes, which it binds too weakly or not at all. In rev-vdW-DF2, 7 differences between them of over 0.2 eV (0.61 on average) were 25% off, and 100% had the right sign. So rev-vdW-DF2 missed our pass mark (0.2 eV and 25%, with differences under 50% off and 85% right in sign). Trends between faces are barely tested. No measured case had a halogen, a precursor or a large ligand, or was on Mo or a compound.", "In all 26 whole reactions that were checked against tabulated enthalpies (of metal halides, carbonyls and RuO₄), all four methods put the way from the gaseous precursor to the film too far uphill, by a mean 1.6 to 1.9 eV a molecule (47% to 57% of the mean size). Their spread doesn't show this error, and how it's shared among the steps is unknown.", "That check is of clean faces. Among spectators only two values were checked, water's binding among O on Ru and CO's barrier to burning among O on Rh (with 0.44 of a layer, against the measured 0.5), and the mean absolute error was 0.18 eV (20% of the mean size) in rev-vdW-DF2, 0.33 (37%) in r²SCAN+rVV10, 0.18 (21%) in optB88-vdW and 0.27 (30%) in RPBE. These are too few for a pass.", "A lower arrangement may exist. A fragment that is no step's reactant has seldom had such a start.", "Of 161 random states and tops on covered faces, a search twice as long from another seed found one lower by over 0.1 eV for 29 (18%), by 1.12 eV at most, and only a higher one for 25. It found one for 1 of the 2 that had none.", "In 14 random cases with no spin in the narrower cells, VASP's r²SCAN+rVV10 gave the saddles' heights over their two ends within 0.008 eV of this program's on average (1.0% of their mean size), and 0.04 eV at worst."], "search": "The learned potential PET-MAD relaxed 56 starts, and then 32 changes to the lowest. The starts brought the free molecule down onto the layer or into a hole in it, or took its poses from the clean face, so a lower form may lie behind a barrier. Another learned potential relaxed the lowest again. DFT relaxed 4 of the proposed structures.", "reaction": "Ru(C2H5)Cp(CO)2(g) → Ru(C2H5)Cp(CO)2*", "its_energy_eV": {"covered": {"rev-vdW-DF2": -2.73, "r²SCAN+rVV10": -3.25, "optB88-vdW": -2.75, "RPBE": 0.19, "range": "3.44 eV, 154% of their mean size (0.52 eV without RPBE)", "signs": "differ, but only by RPBE's"}, "clean": {"rev-vdW-DF2": -2.81, "r²SCAN+rVV10": -3.31, "optB88-vdW": -2.64, "RPBE": -0.34}}, "rise_from_the_clean_face_eV": {"rev-vdW-DF2": 0.08, "r²SCAN+rVV10": 0.07, "optB88-vdW": -0.11, "RPBE": 0.53, "range": "0.64 eV, 324% of their mean size (0.19 eV without RPBE)", "signs": "differ"}, "in_rev-vdW-DF2": {"bonded": "Ru to 3 Ru; C to 3 Ru (×2); O to 1 Ru (×2)", "bonded_on_the_clean_face": "Ru to 3 Ru; C to 3 Ru (×2); O to 1 Ru (×2)", "bonds_to_the_slab_Å": {"Ru1–Ru(s)": [2.82, 2.86, 2.92], "C19–Ru(s)": [2.08, 2.24, 2.48], "O20–Ru(s)": [2.16], "C21–Ru(s)": [2.13, 2.18, 2.2], "O22–Ru(s)": [2.14]}, "own_bonds_Å": {"Ru1–C2": 2.23, "C2–C5": 1.52, "Ru1–C9": 2.35, "Ru1–C11": 2.25, "C9–C11": 1.42, "Ru1–C13": 2.24, "C11–C13": 1.44, "Ru1–C15": 2.32, "C13–C15": 1.42, "Ru1–C17": 2.38, "C9–C17": 1.43, "C15–C17": 1.43, "Ru1–C19": 1.98, "C19–O20": 1.26, "Ru1–C21": 2.02, "C21–O22": 1.27}, "bader_charge_e": -1.05, "bader_charges_e": {"Ru1": 0.68, "C2": -0.12, "C5": 0.03, "C9": -0.09, "C11": -0.09, "C13": -0.11, "C15": -0.09, "C17": -0.11, "C19": 0.38, "O20": -1.08, "C21": 0.3, "O22": -1.06}, "work_function_eV": {"the_layer_alone": 3.94, "with_it": 3.72}, "wavenumbers_cm-1": "51 59 75 80 104 121 137 152 170 173 230 252 267 279 303 310 325 335 356 373 401 421 448 499 561 573 600 717 783 798 813 816 824 878 897 937 964 980 1006 1012 1036 1046 1109 1162 1222 1238 1308 1339 1342 1348 1384 1400 1415 1426 1442 1448 2906 2933 2966 3002 3014 3024 3133 3149 3153 3169", "to_the_nearest_spectators_Å": ["H16–H(l) 2.03", "H4–H(l) 2.30", "O22–H(l) 2.59"], "structure_Å": "Ru1 0.00 0.00 2.43; C2 -1.68 1.09 3.40; H3 -2.37 0.28 3.70; H4 -2.16 1.66 2.60; C5 -1.38 2.02 4.56; H6 -0.62 2.77 4.30; H7 -2.30 2.56 4.83; H8 -1.05 1.49 5.47; C9 0.42 -1.97 3.64; H10 -0.16 -2.87 3.45; C11 0.05 -0.90 4.49; H12 -0.83 -0.87 5.13; C13 1.06 0.13 4.39; H14 1.10 1.06 4.95; C15 2.04 -0.33 3.47; H16 2.94 0.20 3.17; C17 1.65 -1.62 3.00; H18 2.21 -2.25 2.31; C19 0.20 1.79 1.60; O20 0.20 2.96 2.07; C21 -1.57 -0.86 1.48; O22 -2.56 -1.44 2.03; Ru(s) -1.54 0.86 0.10; Ru(s) -0.17 -1.55 0.03; Ru(s) 1.21 0.86 0.03; Ru(s) -0.19 3.25 -0.04; Ru(s) -2.95 -1.53 -0.07; H(l) 3.90 1.38 1.82; H(l) -4.26 0.85 2.10; H(l) -3.13 -3.80 2.91"}, "run_times": ["a search for a fragment's layers with the learned potential PET-MAD (226 atoms): 10,704 s on 16 vCPUs (Intel Xeon).", "anneals by molecular dynamics, and relaxations with a learned potential, and not DFT (135 atoms): 121 s on one shared H100.", "relaxations with a learned potential, and not DFT, 2 runs (135 to 157 atoms): 3 s each on one shared H100.", "rev-vdW-DF2 relaxation of a slab in our DFT code, 8 runs (135 to 157 atoms): 210 to 1,874 s each on 16 vCPUs (AMD EPYC, Intel Xeon).", "rev-vdW-DF2 single point on a slab in our DFT code, with a search for lower electronic states, 4 runs (135 to 157 atoms): 62 to 3,025 s each on 16 vCPUs (AMD EPYC, Intel Xeon).", "a search for a fragment's poses with the learned potential PET-MAD (122 atoms): 853 s on 16 vCPUs (AMD EPYC).", "a search for a fragment's poses among spectators with the learned potential PET-MAD (157 atoms): 1,832 s on 16 vCPUs (AMD EPYC).", "r²SCAN+rVV10 single point on a slab in our DFT code, with a search for lower electronic states, 4 runs (135 to 157 atoms): 553 to 1,338 s each on 16 vCPUs (AMD EPYC, Intel Xeon).", "optB88-vdW single point on a slab in our DFT code, with a search for lower electronic states, 4 runs (135 to 157 atoms): 138 to 373 s each on 16 vCPUs (AMD EPYC, Intel Xeon).", "RPBE single point on a slab in our DFT code, with a search for lower electronic states, 4 runs (135 to 157 atoms): 105 to 401 s each on 16 vCPUs (AMD EPYC, Intel Xeon).", "rev-vdW-DF2 force constants of an adsorbate by finite differences in our DFT code, 4 runs (157 atoms): 1,492 to 5,400 s each on 16 vCPUs (AMD EPYC, Intel Xeon).", "rev-vdW-DF2 relaxation with a molecule's height held in our DFT code, with the learned potential PET-MAD choosing the steps, 2 runs (157 atoms): 859 to 1,194 s each on 16 vCPUs (AMD EPYC).", "a run of our DFT code that needed more memory, 2 runs (135 to 157 atoms): 374 to 429 s each on 16 vCPUs (AMD EPYC).", "rev-vdW-DF2 single point on a slab in our DFT code, with a search for lower electronic states, 2 runs (135 to 157 atoms): 637 to 733 s each on 32 vCPUs (AMD EPYC)."]}